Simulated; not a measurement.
{"material": "amorphous Hf₈₀Si₂₀ oxynitride with 48% N", "family": "amorphous high-κ oxides", "design": {"base": "Hf", "second": "Si", "second_percent": 20, "third": null, "third_percent": 0, "fourth": null, "fourth_percent": 0, "nitrogen": 48}, "nominal_atomic_percent": {"Hf": 30.62, "N": 29.63, "O": 32.1, "Si": 7.65}, "method": "One cell of this glass, which learned potentials quenched from the melt and DFT then relaxed. One cell's values scatter about the glass's. Springs kept the hot anions from pairing. So fast a quench leaves more disorder than a real glass has, and the composition may really crystallise or unmix. VASP then calculated the cells in r²SCAN+rVV10 at one k-point, without spin. A cell counts as relaxed if no force is over 0.15 eV/Å. A learned potential proposes how the ions follow a strain or a field, and directions in which it slides are pinned. That can leave one cell's modulus a fifth too high. The moduli are Voigt's averages, an upper bound. Neighbours are counted within 1.32 times the cation's usual distance to its three nearest anions, and their means are over the cations. The mean bond length averages each kind of bond's median. The formation energy is from the elements' crystals and molecules, whose runs had their own cutoff and k-meshes, with no correction. The electrons' responses are plain r²SCAN's. The spectrum is of independent electrons on a finer mesh, with the empty bands raised by HSE06's shift. Tauc's line is fitted where α is 30,000 to 200,000 per cm, and no gap is given where it ends well below the cells' lowest transitions. The index is at 633 nm, from ε∞ in a finite field, with that spectrum's dispersion.", "check_against_measurements": {"summary": "Against measurements on dense films and bulk glasses of oxides and oxynitrides, this method's mean error, and its root-mean-square error in a change, were: density 1% low and 5% (45 cases); Young's modulus 18% low and 21% (29 cases); index 1% high and 3% (34 cases); dielectric constant κ 3% low and 37% (76 cases); Tauc gap 13% low and 23% (31 cases, and 1 with no value). Over amorphous materials of all sorts, they were 1% high and 2% for 50 bond lengths, and 1% high and 13% for 53 coordination numbers. No formation energy or thermal conductivity was compared.", "properties": {"density": {"bar": "met", "least_change_taken_as_resolved": "12%"}, "Young's modulus": {"bar": "missed, with an error in a change of 21% (23% among films), against a bar of 11% and 64% for predicting no change", "least_change_taken_as_resolved": "26%"}, "refractive index": {"bar": "missed, with an error in a change of 4.1% among films, against a bar of 3.5% and 19% for predicting no change", "least_change_taken_as_resolved": "7%"}, "dielectric constant κ": {"bar": "missed, with an error in a change of 37% (45% among films), against a bar of 15% and 90% for predicting no change", "least_change_taken_as_resolved": "57%"}, "Tauc gap": {"bar": "missed, with an error in a change of 23%, against a bar of 9% and 39% for predicting no change", "least_change_taken_as_resolved": "26%"}, "mean bond length": {"bar": "missed, with an error in a change of 2.7% among films, against a bar of 2% and 22% for predicting no change", "least_change_taken_as_resolved": "4%"}, "mean coordination number": {"bar": "missed, with an error in a change of 13% (15% among films), against a bar of 10% and 69% for predicting no change", "least_change_taken_as_resolved": "17%"}}}, "atoms_in_the_cell": {"Hf": 31, "N": 30, "O": 33, "Si": 8}, "density_g_per_cm3": 8.837, "youngs_modulus_gpa": 146.973, "mean_coordination": 5.667, "mean_bond_length_angstrom": 2.087, "formation_energy_ev_per_atom": -2.564, "static_dielectric_constant": 19.893, "refractive_index": 2.36, "tauc_gap_ev": 3.25, "bulk_modulus_gpa": 129.584, "shear_modulus_gpa": 56.055, "electronic_dielectric_constant": 5.268, "hse06_gap_between_levels_at_gamma_ev": 3.314, "failures": [], "structure_from_the_learned_potential": {"cubic_cell_side_angstrom": 10.799, "positions_angstrom": {"Hf": [[9.222, 8.143, 0.611], [3.51, 8.059, 9.271], [9.765, 3.289, 4.052], [5.454, 8.385, 5.246], [10.077, 5.961, 2.619], [1.714, 6.156, 0.498], [6.833, 5.153, 1.927], [5.186, 5.537, 9.912], [5.083, 5.001, 5.025], [1.433, 4.7, 5.512], [6.296, 8.363, 2.008], [9.279, 5.176, 10.003], [5.814, 2.534, 7.979], [3.812, 6.758, 2.817], [2.706, 2.045, 5.739], [4.444, 10.625, 7.446], [4.013, 3.161, 1.781], [3.939, 0.008, 3.537], [10.622, 7.332, 6.258], [0.522, 10.626, 6.099], [2.581, 4.089, 9.0], [0.805, 8.643, 3.292], [8.557, 10.387, 3.926], [7.97, 4.916, 6.893], [7.952, 6.885, 4.453], [10.39, 3.264, 7.686], [9.701, 0.193, 9.134], [1.567, 9.895, 0.587], [1.151, 1.21, 3.2], [0.843, 2.799, 0.315], [7.191, 7.729, 8.204]], "N": [[0.004, 9.05, 1.447], [3.086, 6.059, 9.545], [8.411, 4.184, 0.749], [5.549, 0.842, 9.027], [6.465, 3.65, 6.034], [6.204, 9.26, 7.02], [0.731, 2.496, 4.955], [1.643, 6.417, 6.618], [0.733, 10.436, 9.573], [2.389, 4.074, 0.72], [2.291, 0.436, 7.274], [10.597, 10.498, 3.984], [5.28, 6.743, 1.179], [3.429, 10.306, 9.668], [5.916, 10.009, 0.558], [8.586, 3.88, 8.468], [3.886, 6.907, 5.024], [3.215, 1.968, 3.394], [8.536, 4.951, 3.675], [0.31, 4.211, 9.525], [10.046, 7.424, 4.198], [7.995, 1.736, 4.113], [7.197, 1.168, 6.891], [4.56, 3.883, 8.824], [10.263, 2.608, 2.103], [7.632, 1.488, 1.372], [10.498, 6.356, 0.568], [7.126, 8.71, 4.139], [1.804, 6.868, 2.483], [8.089, 7.014, 1.94]], "O": [[6.06, 3.257, 2.87], [3.367, 4.046, 5.505], [10.784, 9.056, 7.179], [8.61, 7.008, 6.682], [4.63, 8.702, 3.15], [1.636, 8.597, 5.258], [1.471, 1.09, 1.16], [1.7, 3.447, 7.229], [6.369, 6.501, 6.035], [2.393, 8.106, 0.146], [8.608, 10.139, 10.607], [5.43, 7.7, 9.301], [5.523, 4.216, 0.606], [0.455, 4.778, 3.754], [4.457, 10.163, 5.359], [8.639, 7.25, 9.628], [10.342, 1.201, 7.479], [8.316, 9.688, 8.264], [3.424, 8.456, 7.264], [8.947, 3.081, 6.009], [10.286, 5.032, 6.482], [6.113, 6.175, 3.629], [2.157, 0.286, 4.818], [9.658, 1.869, 10.403], [4.503, 1.736, 6.683], [5.861, 0.553, 3.17], [8.735, 10.136, 5.851], [2.329, 9.971, 2.564], [4.059, 4.804, 3.137], [4.355, 1.432, 0.743], [6.795, 5.722, 8.537], [8.049, 9.68, 2.006], [2.042, 2.032, 9.52]], "Si": [[8.919, 2.554, 0.961], [2.084, 0.478, 8.951], [2.696, 7.576, 6.036], [7.549, 10.335, 6.964], [7.45, 10.678, 0.818], [7.522, 2.291, 5.706], [4.844, 0.295, 10.466], [6.799, 1.821, 2.867]]}}, "structure_relaxed_by_dft": {"cubic_cell_side_angstrom": 10.801, "positions_angstrom": {"Hf": [[9.215, 8.153, 0.597], [3.543, 8.07, 9.266], [9.765, 3.301, 4.062], [5.417, 8.394, 5.264], [10.074, 5.994, 2.623], [1.701, 6.203, 0.492], [6.835, 5.153, 1.94], [5.211, 5.555, 9.918], [5.1, 4.965, 5.006], [1.454, 4.694, 5.484], [6.282, 8.382, 2.03], [9.228, 5.158, 9.969], [5.896, 2.581, 8.059], [3.815, 6.744, 2.826], [2.736, 2.045, 5.77], [4.524, 10.683, 7.456], [3.995, 3.183, 1.765], [3.919, 0.001, 3.551], [10.609, 7.335, 6.267], [0.553, 10.615, 6.121], [2.583, 4.121, 8.979], [0.826, 8.655, 3.325], [8.6, 10.36, 3.915], [7.993, 4.888, 6.841], [7.94, 6.902, 4.478], [10.394, 3.242, 7.642], [9.7, 0.202, 9.132], [1.544, 9.909, 0.599], [1.149, 1.254, 3.201], [0.833, 2.809, 0.277], [7.221, 7.717, 8.207]], "N": [[10.799, 9.035, 1.477], [3.113, 6.08, 9.546], [8.412, 4.177, 0.743], [5.633, 0.856, 9.069], [6.466, 3.619, 6.02], [6.218, 9.232, 7.032], [0.744, 2.541, 4.99], [1.613, 6.396, 6.647], [0.736, 10.466, 9.581], [2.376, 4.098, 0.695], [2.309, 0.427, 7.269], [10.641, 10.514, 4.011], [5.263, 6.751, 1.183], [3.467, 10.333, 9.631], [5.905, 10.006, 0.567], [8.551, 3.808, 8.426], [3.872, 6.875, 5.04], [3.208, 1.975, 3.385], [8.529, 4.965, 3.69], [0.271, 4.199, 9.484], [10.039, 7.455, 4.205], [7.986, 1.685, 4.102], [7.135, 1.124, 6.869], [4.571, 3.904, 8.843], [10.244, 2.586, 2.121], [7.607, 1.495, 1.363], [10.474, 6.335, 0.561], [7.101, 8.718, 4.146], [1.8, 6.864, 2.482], [8.082, 7.021, 1.927]], "O": [[6.085, 3.282, 2.906], [3.381, 4.045, 5.49], [10.787, 9.053, 7.193], [8.609, 7.006, 6.672], [4.607, 8.697, 3.183], [1.647, 8.593, 5.281], [1.443, 1.108, 1.166], [1.712, 3.468, 7.219], [6.382, 6.445, 6.038], [2.362, 8.134, 0.096], [8.605, 10.159, 10.609], [5.461, 7.68, 9.296], [5.512, 4.222, 0.626], [0.44, 4.787, 3.742], [4.502, 10.217, 5.383], [8.687, 7.276, 9.61], [10.341, 1.182, 7.474], [8.329, 9.674, 8.267], [3.456, 8.431, 7.256], [8.934, 3.025, 5.99], [10.249, 5.013, 6.446], [6.095, 6.175, 3.627], [2.172, 0.307, 4.814], [9.648, 1.868, 10.402], [4.501, 1.805, 6.785], [5.808, 0.578, 3.145], [8.735, 10.137, 5.84], [2.326, 9.973, 2.55], [4.045, 4.788, 3.126], [4.338, 1.44, 0.736], [6.88, 5.708, 8.595], [8.036, 9.683, 2.007], [2.041, 2.044, 9.508]], "Si": [[8.917, 2.549, 0.969], [2.099, 0.48, 8.947], [2.688, 7.541, 6.063], [7.555, 10.312, 6.964], [7.439, 10.687, 0.813], [7.499, 2.243, 5.687], [4.856, 0.307, 10.474], [6.786, 1.819, 2.865]]}}, "run_times": ["melt and quench on the learned potential PET-MAD-S 1.6 (with VASP's single points, to correct its pressure), 6 runs (99 to 102 atoms): 3,914 to 8,145 s each on 4 vCPUs (AMD EPYC, Intel Xeon).", "r²SCAN+rVV10 relaxation in VASP, 6 runs (99 to 102 atoms): 316 to 961 s each on 16 vCPUs (AMD EPYC, Intel Xeon).", "r²SCAN response to a field in VASP, 4 runs (99 to 102 atoms): 1,296 to 3,538 s each on 16 vCPUs (AMD EPYC).", "r²SCAN+rVV10 force constants in VASP, 4 runs (99 to 102 atoms): 484 to 771 s each on 16 vCPUs (AMD EPYC, Intel Xeon).", "r²SCAN+rVV10 elastic constants in VASP, 6 runs (99 to 102 atoms): 747 to 1,681 s each on 16 vCPUs (AMD EPYC, Intel Xeon).", "HSE06 levels in VASP, 4 runs (99 to 102 atoms): 194 to 313 s each on 16 vCPUs (AMD EPYC).", "r²SCAN optical spectrum in VASP, 4 runs (99 to 102 atoms): 438 to 813 s each on 16 vCPUs (AMD EPYC, Intel Xeon)."]}